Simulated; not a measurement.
{"material": "amorphous La₀.₆Al₀.₄O₀.₉₁N₀.₃₉ on 4H-SiC", "family": "amorphous insulators on GaN and silicon carbide", "design": {"channel": "4H-SiC", "host": "La", "guest": "Al", "share": 0.4, "nitrogen": 0.3}, "what": "one periodic stack of amorphous La₀.₆Al₀.₄O₀.₉₁N₀.₃₉ and 4H-SiC(0001), with two interfaces", "formula": "Al18La27C120H24N21O48Si120", "method": "Quenched from the melt with the learned potential PET-MAD, and partly relaxed in r²SCAN with the channel's inner planes held. The barriers use this stack's line-up, HSE06 edges for the channel, and dielectric-dependent PBE0 edges for the vibrating glass. The channel is two mirrored halves, whose backs are capped with hydrogen and face each other across a gap.", "check_against_measurements": {"summary": "Barriers for holes were compared with 18 photoemission values from three groups, mostly of simple oxides on GaN. A change of insulator within one group's values was 0.63 eV off, against 1.03 eV for predicting no change, but among the metal oxides alone it was hardly better than predicting no change. Barriers for electrons failed the same check (1.6 eV off, no better than no change), and oxynitrides, the interface's own dipole and the other properties are unchecked.", "properties": {"barrier for holes": {"bar": "missed, with an error in a change of 0.63 eV, where 0.5 was allowed and predicting no change gives 1.03", "least_change_taken_as_resolved": "0.65 eV"}}, "failed": {"barrier for electrons": "an error in a change of 1.63 eV, against a bar of 0.50 and 1.60 for predicting no change"}}, "known_limit": "Against 12 measured cases on GaN and SiC, ten of this method's conduction edges were within about 0.8 eV, as often high as low. MgO's was about 3 eV too low, and that of an oxide of Al and Ti 1.5 eV too high. So a change in the barrier for electrons between insulators was no better than predicting none.", "caveats": ["By our own rule, a cell is partly crystallised if its cations' strongest Bragg peak is over half a perfect crystal's. Glassy ones have 0.15 to 0.4 of it, and some lie between.", "The hybrid's gaps of these glasses can miss those of real films by about 2 eV either way. Silica's is 9.9 eV against a measured 8.9 (Afanas'ev and Stesmans, 2000), and MgO's barriers on GaN are 2.3 eV for holes and 0.1 for electrons, against a measured 1.2 and 2.8 (Supardan and colleagues, 2019)."], "quench_ps": 13.8, "partly_crystallised": false, "strongest_bragg_peak_of_the_cations": 0.247, "barriers_ev": {"electrons": -0.0, "holes": 0.721}, "r2scan_gap_at_one_k_point_ev": 1.65, "largest_force_left_ev_angstrom": 0.263, "structure_from_learned_potential": {"lattice_angstrom": [[9.228, 5.328, 0.0], [-9.228, 5.328, 0.0], [0.0, 0.0, 47.489]], "sites_fractional": [["Si", 0.9998, 0.5004, 0.5766], ["Si", 0.1711, 0.8336, 0.5776], ["Si", 0.0018, 0.0037, 0.5771], ["Si", 0.1698, 0.3406, 0.5765], ["Si", 0.3434, 0.6682, 0.5772], ["Si", 0.3324, 0.1671, 0.577], ["Si", 0.5014, 0.4984, 0.576], ["Si", 0.6731, 0.8354, 0.5785], ["Si", 0.5031, 0.0025, 0.5764], ["Si", 0.6645, 0.334, 0.5769], ["Si", 0.8364, 0.6691, 0.5787], ["Si", 0.8335, 0.169, 0.5775], ["C", 0.1707, 0.6662, 0.565], ["C", 0.3347, 0.0006, 0.5636], ["C", 0.1676, 0.1702, 0.5642], ["C", 0.3368, 0.5021, 0.5628], ["C", 0.5067, 0.8369, 0.5644], ["C", 0.4991, 0.331, 0.5633], ["C", 0.6702, 0.6688, 0.5644], ["C", 0.8348, 0.0027, 0.5643], ["C", 0.6679, 0.1685, 0.5636], ["C", 0.8337, 0.5025, 0.5642], ["C", 0.0036, 0.8354, 0.5648], ["C", 0.9998, 0.3345, 0.5637], ["Si", 0.1673, 0.6664, 0.5244], ["Si", 0.3334, 0.0002, 0.524], ["Si", 0.1668, 0.1672, 0.5242], ["Si", 0.3337, 0.5004, 0.5237], ["Si", 0.5016, 0.8339, 0.5243], ["Si", 0.4997, 0.3325, 0.5238], ["Si", 0.6676, 0.6674, 0.5245], ["Si", 0.8331, 0.0004, 0.5243], ["Si", 0.6668, 0.1669, 0.524], ["Si", 0.8332, 0.5008, 0.5243], ["Si", 0.0005, 0.8335, 0.5245], ["Si", 0.9996, 0.3333, 0.524], ["C", 0.1667, 0.5, 0.5109], ["C", 0.3333, 0.8333, 0.5109], ["C", 0.1667, 1.0, 0.5109], ["C", 0.3333, 0.3333, 0.5109], ["C", 0.5, 0.6667, 0.5109], ["C", 0.5, 0.1667, 0.5109], ["C", 0.6667, 0.5, 0.5109], ["C", 0.8333, 0.8333, 0.5109], ["C", 0.6667, 1.0, 0.5109], ["C", 0.8333, 0.3333, 0.5109], ["C", 0.0, 0.6667, 0.5109], ["C", 0.0, 0.1667, 0.5109], ["Si", 0.1667, 0.5, 0.471], ["Si", 0.3333, 0.8333, 0.471], ["Si", 0.1667, 1.0, 0.471], ["Si", 0.3333, 0.3333, 0.471], ["Si", 0.5, 0.6667, 0.471], ["Si", 0.5, 0.1667, 0.471], ["Si", 0.6667, 0.5, 0.471], ["Si", 0.8333, 0.8333, 0.471], ["Si", 0.6667, 1.0, 0.471], ["Si", 0.8333, 0.3333, 0.471], ["Si", 0.0, 0.6667, 0.471], ["Si", 0.0, 0.1667, 0.471], ["C", 0.1667, 0.6667, 0.4577], ["C", 0.3333, 0.0, 0.4577], ["C", 0.1667, 0.1667, 0.4577], ["C", 0.3333, 0.5, 0.4577], ["C", 0.5, 0.8333, 0.4577], ["C", 0.5, 0.3333, 0.4577], ["C", 0.6667, 0.6667, 0.4577], ["C", 0.8333, 0.0, 0.4577], ["C", 0.6667, 0.1667, 0.4577], ["C", 0.8333, 0.5, 0.4577], ["C", 0.0, 0.8333, 0.4577], ["C", 0.0, 0.3333, 0.4577], ["Si", 0.1667, 0.6667, 0.418], ["Si", 0.3333, 0.0, 0.418], ["Si", 0.1667, 0.1667, 0.418], ["Si", 0.3333, 0.5, 0.418], ["Si", 0.5, 0.8333, 0.418], ["Si", 0.5, 0.3333, 0.418], ["Si", 0.6667, 0.6667, 0.418], ["Si", 0.8333, 0.0, 0.418], ["Si", 0.6667, 0.1667, 0.418], ["Si", 0.8333, 0.5, 0.418], ["Si", 0.0, 0.8333, 0.418], ["Si", 0.0, 0.3333, 0.418], ["C", 1.0, 0.5, 0.4049], ["C", 0.1667, 0.8333, 0.4049], ["C", 0.0, 0.0, 0.4049], ["C", 0.1667, 0.3333, 0.4049], ["C", 0.3333, 0.6667, 0.4049], ["C", 0.3333, 0.1667, 0.4049], ["C", 0.5, 0.5, 0.4049], ["C", 0.6667, 0.8333, 0.4049], ["C", 0.5, 1.0, 0.4049], ["C", 0.6667, 0.3333, 0.4049], ["C", 0.8333, 0.6667, 0.4049], ["C", 0.8333, 0.1667, 0.4049], ["Si", 1.0, 0.5, 0.365], ["Si", 0.1667, 0.8333, 0.365], ["Si", 0.0, 0.0, 0.365], ["Si", 0.1667, 0.3333, 0.365], ["Si", 0.3333, 0.6667, 0.365], ["Si", 0.3333, 0.1667, 0.365], ["Si", 0.5, 0.5, 0.365], ["Si", 0.6667, 0.8333, 0.365], ["Si", 0.5, 1.0, 0.365], ["Si", 0.6667, 0.3333, 0.365], ["Si", 0.8333, 0.6667, 0.365], ["Si", 0.8333, 0.1667, 0.365], ["C", 0.1667, 0.6667, 0.3517], ["C", 0.3333, 0.0, 0.3517], ["C", 0.1667, 0.1667, 0.3517], ["C", 0.3333, 0.5, 0.3517], ["C", 0.5, 0.8333, 0.3517], ["C", 0.5, 0.3333, 0.3517], ["C", 0.6667, 0.6667, 0.3517], ["C", 0.8333, 0.0, 0.3517], ["C", 0.6667, 0.1667, 0.3517], ["C", 0.8333, 0.5, 0.3517], ["C", 0.0, 0.8333, 0.3517], ["C", 0.0, 0.3333, 0.3517], ["H", 0.1667, 0.6667, 0.3292], ["H", 0.3333, 0.0, 0.3292], ["H", 0.1667, 0.1667, 0.3292], ["H", 0.3333, 0.5, 0.3292], ["H", 0.5, 0.8333, 0.3292], ["H", 0.5, 0.3333, 0.3292], ["H", 0.6667, 0.6667, 0.3292], ["H", 0.8333, 0.0, 0.3292], ["H", 0.6667, 0.1667, 0.3292], ["H", 0.8333, 0.5, 0.3292], ["H", 0.0, 0.8333, 0.3292], ["H", 0.0, 0.3333, 0.3292], ["Si", 0.0019, 0.502, 0.0004], ["Si", 0.1636, 0.8337, 0.9989], ["Si", 0.0008, 0.0031, 0.0002], ["Si", 0.1674, 0.3339, 0.0002], ["Si", 0.3324, 0.6717, 0.0001], ["Si", 0.3355, 0.1702, 0.9964], ["Si", 0.4959, 0.5019, 0.0013], ["Si", 0.667, 0.8356, 0.9984], ["Si", 0.4982, 0.0006, 0.0074], ["Si", 0.6665, 0.3372, 0.9996], ["Si", 0.8299, 0.6689, 0.998], ["Si", 0.8341, 0.1644, 0.9992], ["C", 0.1653, 0.6692, 0.0134], ["C", 0.3312, 0.0015, 0.0125], ["C", 0.1705, 0.1695, 0.0129], ["C", 0.3311, 0.5024, 0.014], ["C", 0.5014, 0.8356, 0.0137], ["C", 0.5, 0.3353, 0.0124], ["C", 0.6644, 0.6682, 0.0128], ["C", 0.831, 0.0004, 0.0136], ["C", 0.6675, 0.1692, 0.0121], ["C", 0.8337, 0.5021, 0.0128], ["C", 0.9982, 0.8333, 0.0126], ["C", 0.9986, 0.3326, 0.0125], ["Si", 0.1658, 0.6669, 0.053], ["Si", 0.3319, 0.0003, 0.0533], ["Si", 0.1679, 0.1675, 0.0525], ["Si", 0.3327, 0.5, 0.0533], ["Si", 0.5006, 0.833, 0.0538], ["Si", 0.4997, 0.3339, 0.0526], ["Si", 0.667, 0.6674, 0.0526], ["Si", 0.8332, 0.9999, 0.0529], ["Si", 0.6677, 0.1677, 0.0535], ["Si", 0.8334, 0.5012, 0.0527], ["Si", 0.9991, 0.8326, 0.0524], ["Si", 0.0, 0.3328, 0.0528], ["C", 0.1667, 0.5, 0.0662], ["C", 0.3333, 0.8333, 0.0662], ["C", 0.1667, 1.0, 0.0662], ["C", 0.3333, 0.3333, 0.0662], ["C", 0.5, 0.6667, 0.0662], ["C", 0.5, 0.1667, 0.0662], ["C", 0.6667, 0.5, 0.0662], ["C", 0.8333, 0.8333, 0.0662], ["C", 0.6667, 1.0, 0.0662], ["C", 0.8333, 0.3333, 0.0662], ["C", 0.0, 0.6667, 0.0662], ["C", 0.0, 0.1667, 0.0662], ["Si", 0.1667, 0.5, 0.106], ["Si", 0.3333, 0.8333, 0.106], ["Si", 0.1667, 1.0, 0.106], ["Si", 0.3333, 0.3333, 0.106], ["Si", 0.5, 0.6667, 0.106], ["Si", 0.5, 0.1667, 0.106], ["Si", 0.6667, 0.5, 0.106], ["Si", 0.8333, 0.8333, 0.106], ["Si", 0.6667, 1.0, 0.106], ["Si", 0.8333, 0.3333, 0.106], ["Si", 0.0, 0.6667, 0.106], ["Si", 0.0, 0.1667, 0.106], ["C", 0.1667, 0.6667, 0.1193], ["C", 0.3333, 0.0, 0.1193], ["C", 0.1667, 0.1667, 0.1193], ["C", 0.3333, 0.5, 0.1193], ["C", 0.5, 0.8333, 0.1193], ["C", 0.5, 0.3333, 0.1193], ["C", 0.6667, 0.6667, 0.1193], ["C", 0.8333, 0.0, 0.1193], ["C", 0.6667, 0.1667, 0.1193], ["C", 0.8333, 0.5, 0.1193], ["C", 0.0, 0.8333, 0.1193], ["C", 0.0, 0.3333, 0.1193], ["Si", 0.1667, 0.6667, 0.1591], ["Si", 0.3333, 0.0, 0.1591], ["Si", 0.1667, 0.1667, 0.1591], ["Si", 0.3333, 0.5, 0.1591], ["Si", 0.5, 0.8333, 0.1591], ["Si", 0.5, 0.3333, 0.1591], ["Si", 0.6667, 0.6667, 0.1591], ["Si", 0.8333, 0.0, 0.1591], ["Si", 0.6667, 0.1667, 0.1591], ["Si", 0.8333, 0.5, 0.1591], ["Si", 0.0, 0.8333, 0.1591], ["Si", 0.0, 0.3333, 0.1591], ["C", 1.0, 0.5, 0.1722], ["C", 0.1667, 0.8333, 0.1722], ["C", 0.0, 0.0, 0.1722], ["C", 0.1667, 0.3333, 0.1722], ["C", 0.3333, 0.6667, 0.1722], ["C", 0.3333, 0.1667, 0.1722], ["C", 0.5, 0.5, 0.1722], ["C", 0.6667, 0.8333, 0.1722], ["C", 0.5, 1.0, 0.1722], ["C", 0.6667, 0.3333, 0.1722], ["C", 0.8333, 0.6667, 0.1722], ["C", 0.8333, 0.1667, 0.1722], ["Si", 1.0, 0.5, 0.2121], ["Si", 0.1667, 0.8333, 0.2121], ["Si", 0.0, 0.0, 0.2121], ["Si", 0.1667, 0.3333, 0.2121], ["Si", 0.3333, 0.6667, 0.2121], ["Si", 0.3333, 0.1667, 0.2121], ["Si", 0.5, 0.5, 0.2121], ["Si", 0.6667, 0.8333, 0.2121], ["Si", 0.5, 1.0, 0.2121], ["Si", 0.6667, 0.3333, 0.2121], ["Si", 0.8333, 0.6667, 0.2121], ["Si", 0.8333, 0.1667, 0.2121], ["C", 0.1667, 0.6667, 0.2254], ["C", 0.3333, 0.0, 0.2254], ["C", 0.1667, 0.1667, 0.2254], ["C", 0.3333, 0.5, 0.2254], ["C", 0.5, 0.8333, 0.2254], ["C", 0.5, 0.3333, 0.2254], ["C", 0.6667, 0.6667, 0.2254], ["C", 0.8333, 0.0, 0.2254], ["C", 0.6667, 0.1667, 0.2254], ["C", 0.8333, 0.5, 0.2254], ["C", 0.0, 0.8333, 0.2254], ["C", 0.0, 0.3333, 0.2254], ["H", 0.1667, 0.6667, 0.2479], ["H", 0.3333, 0.0, 0.2479], ["H", 0.1667, 0.1667, 0.2479], ["H", 0.3333, 0.5, 0.2479], ["H", 0.5, 0.8333, 0.2479], ["H", 0.5, 0.3333, 0.2479], ["H", 0.6667, 0.6667, 0.2479], ["H", 0.8333, 0.0, 0.2479], ["H", 0.6667, 0.1667, 0.2479], ["H", 0.8333, 0.5, 0.2479], ["H", 0.0, 0.8333, 0.2479], ["H", 0.0, 0.3333, 0.2479], ["O", 0.3674, 0.6721, 0.6113], ["O", 0.4015, 0.9613, 0.8934], ["O", 0.8256, 0.1811, 0.6123], ["N", 0.1575, 0.0394, 0.7084], ["O", 0.4971, 0.2956, 0.7271], ["Al", 0.8644, 0.8426, 0.631], ["O", 0.9487, 0.8705, 0.7877], ["La", 0.3181, 0.7145, 0.7144], ["O", 0.6884, 0.7823, 0.8109], ["O", 0.3584, 0.0361, 0.7847], ["N", 0.3625, 0.0103, 0.6638], ["O", 0.1719, 0.356, 0.6105], ["O", 0.1544, 0.4156, 0.6703], ["La", 0.6759, 0.2949, 0.7562], ["O", 0.3197, 0.148, 0.6116], ["O", 0.0702, 0.7953, 0.9039], ["La", 0.378, 0.4915, 0.8798], ["La", 0.499, 0.5769, 0.6495], ["La", 0.5059, 0.3205, 0.9274], ["O", 0.5144, 0.8247, 0.7474], ["O", 0.6935, 0.8417, 0.6137], ["N", 0.8357, 0.5218, 0.8566], ["N", 0.9978, 0.0134, 0.9654], ["La", 0.7825, 0.2236, 0.824], ["O", 0.8742, 0.7352, 0.7201], ["La", 0.1975, 0.6232, 0.6437], ["O", 0.1492, 0.6774, 0.8294], ["La", 0.994, 0.3154, 0.9278], ["Al", 0.6395, 0.4114, 0.8478], ["O", 0.167, 0.4014, 0.8477], ["Al", 0.6493, 0.6631, 0.9482], ["O", 0.2438, 0.2493, 0.8998], ["O", 0.672, 0.3338, 0.6113], ["N", 0.2262, 0.2518, 0.7718], ["O", 0.6812, 0.3431, 0.9648], ["N", 0.8074, 0.6477, 0.9617], ["La", 0.5446, 0.2286, 0.6837], ["Al", 0.6616, 0.0082, 0.7428], ["O", 0.8454, 0.6853, 0.6135], ["O", 0.8163, 0.3701, 0.6609], ["O", 0.7815, 0.5615, 0.7654], ["La", 0.878, 0.624, 0.6731], ["N", 0.6794, 0.1372, 0.7149], ["Al", 0.5284, 0.6182, 0.8194], ["La", 0.1465, 0.208, 0.6446], ["N", 0.2027, 0.4729, 0.7384], ["N", 0.855, 0.2363, 0.8792], ["O", 0.4124, 0.6735, 0.8357], ["La", 0.2919, 0.3001, 0.7162], ["La", 0.9714, 0.1776, 0.7739], ["O", 0.4793, 0.5412, 0.7839], ["O", 0.8195, 0.982, 0.7425], ["La", 0.2492, 0.7554, 0.9289], ["La", 0.8267, 0.7011, 0.8894], ["La", 0.9161, 0.5953, 0.8071], ["O", 0.5618, 0.03, 0.844], ["O", 0.1706, 0.8415, 0.9646], ["La", 0.4613, 0.8978, 0.7978], ["La", 0.0379, 0.1499, 0.8674], ["O", 0.9855, 0.4901, 0.6117], ["O", 0.903, 0.112, 0.6682], ["Al", 0.3214, 0.5182, 0.9512], ["N", 0.3385, 0.681, 0.9651], ["N", 0.588, 0.5884, 0.9125], ["N", 0.6747, 0.084, 0.7795], ["N", 0.1015, 0.6968, 0.7549], ["O", 0.1244, 0.7331, 0.6844], ["O", 0.4944, 0.0038, 0.6115], ["O", 0.9914, 0.0026, 0.6117], ["O", 0.8501, 0.4549, 0.9168], ["Al", 0.338, 0.0044, 0.6262], ["O", 0.1925, 0.8385, 0.6122], ["Al", 0.8354, 0.99, 0.9492], ["La", 0.7042, 0.7317, 0.7609], ["O", 0.4096, 0.3518, 0.6727], ["Al", 0.7982, 0.3742, 0.8829], ["Al", 0.4682, 0.0987, 0.8659], ["O", 0.4995, 0.4854, 0.6094], ["La", 0.1574, 0.8542, 0.8584], ["N", 0.5945, 0.279, 0.8786], ["Al", 0.9195, 0.6188, 0.7387], ["Al", 0.2225, 0.5614, 0.8284], ["La", 0.6086, 0.949, 0.6505], ["Al", 0.2975, 0.4518, 0.7707], ["O", 0.2339, 0.5478, 0.7917], ["N", 0.4346, 0.7424, 0.6714], ["N", 0.6696, 0.8338, 0.9623], ["La", 0.1446, 0.0257, 0.932], ["O", 0.6421, 0.3346, 0.8129], ["La", 0.9326, 0.3104, 0.6967], ["N", 0.9507, 0.8832, 0.8527], ["O", 0.9153, 0.088, 0.82], ["O", 0.4827, 0.5092, 0.9654], ["La", 0.6665, 0.0026, 0.8902], ["Al", 0.8248, 0.3368, 0.6251], ["La", 0.8992, 0.9442, 0.6979], ["O", 0.1775, 0.3537, 0.9654], ["O", 0.9939, 0.4994, 0.9651], ["Al", 0.1016, 0.5274, 0.7648], ["O", 0.8325, 0.1536, 0.9641], ["N", 0.3491, 0.171, 0.9611], ["La", 0.3847, 0.2502, 0.8074], ["N", 0.8743, 0.0218, 0.9109], ["O", 0.2358, 0.5179, 0.9183], ["N", 0.932, 0.3919, 0.783], ["O", 0.8591, 0.473, 0.7152], ["O", 0.3211, 0.0923, 0.8473], ["Al", 0.18, 0.9275, 0.6796], ["La", 0.1563, 0.9505, 0.757], ["Al", 0.8398, 0.5027, 0.9517], ["O", 0.7464, 0.7578, 0.6622], ["O", 0.0197, 0.8867, 0.6584], ["N", 0.5179, 0.4781, 0.8418], ["Al", 0.8766, 0.9022, 0.8195]]}, "structure_after_r2scan": {"lattice_angstrom": [[9.228, 5.328, 0.0], [-9.228, 5.328, 0.0], [0.0, 0.0, 47.489]], "sites_fractional": [["Si", 0.9962, 0.496, 0.5764], ["Si", 0.1674, 0.8312, 0.5768], ["Si", 0.998, 0.9982, 0.5767], ["Si", 0.1692, 0.3372, 0.5776], ["Si", 0.3412, 0.6663, 0.5776], ["Si", 0.3306, 0.1649, 0.5765], ["Si", 0.5018, 0.4979, 0.5765], ["Si", 0.6711, 0.8329, 0.5778], ["Si", 0.5, 0.0005, 0.5763], ["Si", 0.6629, 0.3311, 0.5766], ["Si", 0.8339, 0.6647, 0.5779], ["Si", 0.8317, 0.1652, 0.5774], ["C", 0.168, 0.6634, 0.5651], ["C", 0.3327, 0.9987, 0.5633], ["C", 0.165, 0.1669, 0.5644], ["C", 0.3356, 0.5, 0.5636], ["C", 0.5041, 0.8348, 0.5646], ["C", 0.4976, 0.3298, 0.5635], ["C", 0.6687, 0.6666, 0.564], ["C", 0.8332, 0.0002, 0.564], ["C", 0.6661, 0.1654, 0.5635], ["C", 0.8319, 0.4991, 0.5638], ["C", 0.0009, 0.8321, 0.5641], ["C", 0.9997, 0.3317, 0.5641], ["Si", 0.1668, 0.6656, 0.5245], ["Si", 0.3332, 0.9999, 0.5238], ["Si", 0.1662, 0.1669, 0.5243], ["Si", 0.3336, 0.5, 0.5241], ["Si", 0.5012, 0.8335, 0.5244], ["Si", 0.4995, 0.3324, 0.524], ["Si", 0.6672, 0.6669, 0.5243], ["Si", 0.8329, 0.0001, 0.5242], ["Si", 0.6665, 0.1662, 0.524], ["Si", 0.8329, 0.5001, 0.5241], ["Si", 0.0, 0.833, 0.5243], ["Si", 0.9998, 0.3328, 0.5242], ["C", 0.1667, 0.5, 0.5109], ["C", 0.3333, 0.8333, 0.5109], ["C", 0.1667, 1.0, 0.5109], ["C", 0.3333, 0.3333, 0.5109], ["C", 0.5, 0.6667, 0.5109], ["C", 0.5, 0.1667, 0.5109], ["C", 0.6667, 0.5, 0.5109], ["C", 0.8333, 0.8333, 0.5109], ["C", 0.6667, 1.0, 0.5109], ["C", 0.8333, 0.3333, 0.5109], ["C", 0.0, 0.6667, 0.5109], ["C", 0.0, 0.1667, 0.5109], ["Si", 0.1667, 0.5, 0.471], ["Si", 0.3333, 0.8333, 0.471], ["Si", 0.1667, 1.0, 0.471], ["Si", 0.3333, 0.3333, 0.471], ["Si", 0.5, 0.6667, 0.471], ["Si", 0.5, 0.1667, 0.471], ["Si", 0.6667, 0.5, 0.471], ["Si", 0.8333, 0.8333, 0.471], ["Si", 0.6667, 1.0, 0.471], ["Si", 0.8333, 0.3333, 0.471], ["Si", 0.0, 0.6667, 0.471], ["Si", 0.0, 0.1667, 0.471], ["C", 0.1667, 0.6667, 0.4577], ["C", 0.3333, 0.0, 0.4577], ["C", 0.1667, 0.1667, 0.4577], ["C", 0.3333, 0.5, 0.4577], ["C", 0.5, 0.8333, 0.4577], ["C", 0.5, 0.3333, 0.4577], ["C", 0.6667, 0.6667, 0.4577], ["C", 0.8333, 0.0, 0.4577], ["C", 0.6667, 0.1667, 0.4577], ["C", 0.8333, 0.5, 0.4577], ["C", 0.0, 0.8333, 0.4577], ["C", 0.0, 0.3333, 0.4577], ["Si", 0.1667, 0.6667, 0.418], ["Si", 0.3333, 0.0, 0.418], ["Si", 0.1667, 0.1667, 0.418], ["Si", 0.3333, 0.5, 0.418], ["Si", 0.5, 0.8333, 0.418], ["Si", 0.5, 0.3333, 0.418], ["Si", 0.6667, 0.6667, 0.418], ["Si", 0.8333, 0.0, 0.418], ["Si", 0.6667, 0.1667, 0.418], ["Si", 0.8333, 0.5, 0.418], ["Si", 0.0, 0.8333, 0.418], ["Si", 0.0, 0.3333, 0.418], ["C", 1.0, 0.5, 0.4049], ["C", 0.1667, 0.8333, 0.4049], ["C", 0.0, 0.0, 0.4049], ["C", 0.1667, 0.3333, 0.4049], ["C", 0.3333, 0.6667, 0.4049], ["C", 0.3333, 0.1667, 0.4049], ["C", 0.5, 0.5, 0.4049], ["C", 0.6667, 0.8333, 0.4049], ["C", 0.5, 1.0, 0.4049], ["C", 0.6667, 0.3333, 0.4049], ["C", 0.8333, 0.6667, 0.4049], ["C", 0.8333, 0.1667, 0.4049], ["Si", 1.0, 0.5, 0.365], ["Si", 0.1667, 0.8333, 0.365], ["Si", 0.0, 0.0, 0.365], ["Si", 0.1667, 0.3333, 0.365], ["Si", 0.3333, 0.6667, 0.365], ["Si", 0.3333, 0.1667, 0.365], ["Si", 0.5, 0.5, 0.365], ["Si", 0.6667, 0.8333, 0.365], ["Si", 0.5, 1.0, 0.365], ["Si", 0.6667, 0.3333, 0.365], ["Si", 0.8333, 0.6667, 0.365], ["Si", 0.8333, 0.1667, 0.365], ["C", 0.1667, 0.6667, 0.3517], ["C", 0.3333, 0.0, 0.3517], ["C", 0.1667, 0.1667, 0.3517], ["C", 0.3333, 0.5, 0.3517], ["C", 0.5, 0.8333, 0.3517], ["C", 0.5, 0.3333, 0.3517], ["C", 0.6667, 0.6667, 0.3517], ["C", 0.8333, 0.0, 0.3517], ["C", 0.6667, 0.1667, 0.3517], ["C", 0.8333, 0.5, 0.3517], ["C", 0.0, 0.8333, 0.3517], ["C", 0.0, 0.3333, 0.3517], ["H", 0.1667, 0.6667, 0.3292], ["H", 0.3333, 0.0, 0.3292], ["H", 0.1667, 0.1667, 0.3292], ["H", 0.3333, 0.5, 0.3292], ["H", 0.5, 0.8333, 0.3292], ["H", 0.5, 0.3333, 0.3292], ["H", 0.6667, 0.6667, 0.3292], ["H", 0.8333, 0.0, 0.3292], ["H", 0.6667, 0.1667, 0.3292], ["H", 0.8333, 0.5, 0.3292], ["H", 0.0, 0.8333, 0.3292], ["H", 0.0, 0.3333, 0.3292], ["Si", 0.0019, 0.5006, 0.9995], ["Si", 0.1628, 0.832, 0.9993], ["Si", 0.002, 0.0046, 0.9993], ["Si", 0.1712, 0.3355, 0.9997], ["Si", 0.333, 0.6693, 0.9992], ["Si", 0.3351, 0.1671, 0.9967], ["Si", 0.4958, 0.499, 0.0026], ["Si", 0.6656, 0.8323, 0.9993], ["Si", 0.4971, 0.9984, 0.007], ["Si", 0.6665, 0.334, 0.0006], ["Si", 0.8281, 0.6665, 0.9979], ["Si", 0.8318, 0.1605, 0.9985], ["C", 0.1654, 0.667, 0.0129], ["C", 0.3305, 0.9993, 0.0129], ["C", 0.1707, 0.1692, 0.0127], ["C", 0.3317, 0.5018, 0.0144], ["C", 0.5001, 0.8337, 0.0136], ["C", 0.4999, 0.3325, 0.0129], ["C", 0.6644, 0.6661, 0.0137], ["C", 0.8318, 0.9991, 0.0135], ["C", 0.667, 0.1663, 0.0125], ["C", 0.8346, 0.501, 0.0127], ["C", 0.9972, 0.8331, 0.0122], ["C", 0.9988, 0.3311, 0.0115], ["Si", 0.1658, 0.6662, 0.0526], ["Si", 0.3318, 0.9998, 0.0533], ["Si", 0.168, 0.1675, 0.0523], ["Si", 0.3324, 0.5, 0.0533], ["Si", 0.5, 0.8327, 0.0537], ["Si", 0.4994, 0.333, 0.0528], ["Si", 0.6673, 0.6671, 0.053], ["Si", 0.8334, 0.9998, 0.0527], ["Si", 0.6675, 0.1667, 0.0535], ["Si", 0.8339, 0.5013, 0.0526], ["Si", 0.9987, 0.8326, 0.0522], ["Si", 0.9999, 0.3324, 0.0523], ["C", 0.1667, 0.5, 0.0662], ["C", 0.3333, 0.8333, 0.0662], ["C", 0.1667, 1.0, 0.0662], ["C", 0.3333, 0.3333, 0.0662], ["C", 0.5, 0.6667, 0.0662], ["C", 0.5, 0.1667, 0.0662], ["C", 0.6667, 0.5, 0.0662], ["C", 0.8333, 0.8333, 0.0662], ["C", 0.6667, 1.0, 0.0662], ["C", 0.8333, 0.3333, 0.0662], ["C", 0.0, 0.6667, 0.0662], ["C", 0.0, 0.1667, 0.0662], ["Si", 0.1667, 0.5, 0.106], ["Si", 0.3333, 0.8333, 0.106], ["Si", 0.1667, 1.0, 0.106], ["Si", 0.3333, 0.3333, 0.106], ["Si", 0.5, 0.6667, 0.106], ["Si", 0.5, 0.1667, 0.106], ["Si", 0.6667, 0.5, 0.106], ["Si", 0.8333, 0.8333, 0.106], ["Si", 0.6667, 1.0, 0.106], ["Si", 0.8333, 0.3333, 0.106], ["Si", 0.0, 0.6667, 0.106], ["Si", 0.0, 0.1667, 0.106], ["C", 0.1667, 0.6667, 0.1193], ["C", 0.3333, 0.0, 0.1193], ["C", 0.1667, 0.1667, 0.1193], ["C", 0.3333, 0.5, 0.1193], ["C", 0.5, 0.8333, 0.1193], ["C", 0.5, 0.3333, 0.1193], ["C", 0.6667, 0.6667, 0.1193], ["C", 0.8333, 0.0, 0.1193], ["C", 0.6667, 0.1667, 0.1193], ["C", 0.8333, 0.5, 0.1193], ["C", 0.0, 0.8333, 0.1193], ["C", 0.0, 0.3333, 0.1193], ["Si", 0.1667, 0.6667, 0.1591], ["Si", 0.3333, 0.0, 0.1591], ["Si", 0.1667, 0.1667, 0.1591], ["Si", 0.3333, 0.5, 0.1591], ["Si", 0.5, 0.8333, 0.1591], ["Si", 0.5, 0.3333, 0.1591], ["Si", 0.6667, 0.6667, 0.1591], ["Si", 0.8333, 0.0, 0.1591], ["Si", 0.6667, 0.1667, 0.1591], ["Si", 0.8333, 0.5, 0.1591], ["Si", 0.0, 0.8333, 0.1591], ["Si", 0.0, 0.3333, 0.1591], ["C", 1.0, 0.5, 0.1722], ["C", 0.1667, 0.8333, 0.1722], ["C", 0.0, 0.0, 0.1722], ["C", 0.1667, 0.3333, 0.1722], ["C", 0.3333, 0.6667, 0.1722], ["C", 0.3333, 0.1667, 0.1722], ["C", 0.5, 0.5, 0.1722], ["C", 0.6667, 0.8333, 0.1722], ["C", 0.5, 1.0, 0.1722], ["C", 0.6667, 0.3333, 0.1722], ["C", 0.8333, 0.6667, 0.1722], ["C", 0.8333, 0.1667, 0.1722], ["Si", 1.0, 0.5, 0.2121], ["Si", 0.1667, 0.8333, 0.2121], ["Si", 0.0, 0.0, 0.2121], ["Si", 0.1667, 0.3333, 0.2121], ["Si", 0.3333, 0.6667, 0.2121], ["Si", 0.3333, 0.1667, 0.2121], ["Si", 0.5, 0.5, 0.2121], ["Si", 0.6667, 0.8333, 0.2121], ["Si", 0.5, 1.0, 0.2121], ["Si", 0.6667, 0.3333, 0.2121], ["Si", 0.8333, 0.6667, 0.2121], ["Si", 0.8333, 0.1667, 0.2121], ["C", 0.1667, 0.6667, 0.2254], ["C", 0.3333, 0.0, 0.2254], ["C", 0.1667, 0.1667, 0.2254], ["C", 0.3333, 0.5, 0.2254], ["C", 0.5, 0.8333, 0.2254], ["C", 0.5, 0.3333, 0.2254], ["C", 0.6667, 0.6667, 0.2254], ["C", 0.8333, 0.0, 0.2254], ["C", 0.6667, 0.1667, 0.2254], ["C", 0.8333, 0.5, 0.2254], ["C", 0.0, 0.8333, 0.2254], ["C", 0.0, 0.3333, 0.2254], ["H", 0.1667, 0.6667, 0.2479], ["H", 0.3333, 0.0, 0.2479], ["H", 0.1667, 0.1667, 0.2479], ["H", 0.3333, 0.5, 0.2479], ["H", 0.5, 0.8333, 0.2479], ["H", 0.5, 0.3333, 0.2479], ["H", 0.6667, 0.6667, 0.2479], ["H", 0.8333, 0.0, 0.2479], ["H", 0.6667, 0.1667, 0.2479], ["H", 0.8333, 0.5, 0.2479], ["H", 0.0, 0.8333, 0.2479], ["H", 0.0, 0.3333, 0.2479], ["O", 0.3625, 0.6719, 0.612], ["O", 0.3672, 0.9353, 0.8979], ["O", 0.8233, 0.1741, 0.6122], ["N", 0.1221, 0.0001, 0.7105], ["O", 0.4649, 0.257, 0.7279], ["Al", 0.8472, 0.824, 0.6302], ["O", 0.9046, 0.8432, 0.7858], ["La", 0.2727, 0.6605, 0.7131], ["O", 0.6492, 0.7379, 0.811], ["O", 0.3038, 0.9799, 0.79], ["N", 0.3338, 0.9954, 0.6636], ["O", 0.1753, 0.347, 0.6121], ["O", 0.1475, 0.4515, 0.6747], ["La", 0.64, 0.2568, 0.7584], ["O", 0.3159, 0.1446, 0.6112], ["O", 0.0417, 0.7738, 0.9038], ["La", 0.3438, 0.4553, 0.8796], ["La", 0.4548, 0.5467, 0.6499], ["La", 0.5122, 0.3179, 0.9304], ["O", 0.4742, 0.7821, 0.7465], ["O", 0.6904, 0.8373, 0.6129], ["N", 0.8029, 0.4844, 0.8565], ["N", 0.0012, 0.0198, 0.9641], ["La", 0.7354, 0.1771, 0.8263], ["O", 0.8348, 0.7025, 0.7209], ["La", 0.18, 0.6309, 0.6423], ["O", 0.1136, 0.6356, 0.8298], ["La", 0.0089, 0.2872, 0.9285], ["Al", 0.6062, 0.3735, 0.8494], ["O", 0.132, 0.3569, 0.8468], ["Al", 0.6403, 0.6551, 0.9495], ["O", 0.1796, 0.2275, 0.9028], ["O", 0.6691, 0.3277, 0.6107], ["N", 0.1863, 0.2055, 0.7742], ["O", 0.6823, 0.336, 0.9659], ["N", 0.8002, 0.6408, 0.9617], ["La", 0.5293, 0.2031, 0.6858], ["Al", 0.6196, 0.968, 0.7429], ["O", 0.8422, 0.6756, 0.6125], ["O", 0.8018, 0.3523, 0.6609], ["O", 0.7415, 0.5242, 0.7662], ["La", 0.8473, 0.5979, 0.6732], ["N", 0.6478, 0.1058, 0.7158], ["Al", 0.4902, 0.5745, 0.8195], ["La", 0.1373, 0.1784, 0.6442], ["N", 0.144, 0.4098, 0.7399], ["N", 0.8318, 0.2124, 0.884], ["O", 0.3737, 0.6289, 0.8357], ["La", 0.2555, 0.2522, 0.7181], ["La", 0.93, 0.1345, 0.7749], ["O", 0.4372, 0.4996, 0.7841], ["O", 0.7781, 0.9443, 0.7421], ["La", 0.2178, 0.7247, 0.9298], ["La", 0.798, 0.6766, 0.8902], ["La", 0.876, 0.5558, 0.8087], ["O", 0.5151, 0.9923, 0.847], ["O", 0.1658, 0.8374, 0.9651], ["La", 0.4194, 0.8485, 0.799], ["La", 0.9984, 0.1051, 0.8674], ["O", 0.9775, 0.4808, 0.6115], ["O", 0.9354, 0.1224, 0.6733], ["Al", 0.3379, 0.5207, 0.9482], ["N", 0.3412, 0.6763, 0.964], ["N", 0.5473, 0.5693, 0.9155], ["N", 0.6291, 0.039, 0.7804], ["N", 0.058, 0.6506, 0.7547], ["O", 0.096, 0.7131, 0.6843], ["O", 0.4857, 0.0008, 0.6115], ["O", 0.9825, 0.9875, 0.6114], ["O", 0.8087, 0.4517, 0.9164], ["Al", 0.3287, 0.9994, 0.6259], ["O", 0.1844, 0.8363, 0.6115], ["Al", 0.8285, 0.9712, 0.9491], ["La", 0.664, 0.6958, 0.761], ["O", 0.3665, 0.3213, 0.6735], ["Al", 0.7738, 0.35, 0.8849], ["Al", 0.4316, 0.067, 0.8699], ["O", 0.5077, 0.4906, 0.6101], ["La", 0.1285, 0.8183, 0.8584], ["N", 0.5671, 0.2483, 0.881], ["Al", 0.876, 0.5817, 0.7391], ["Al", 0.1838, 0.5181, 0.8283], ["La", 0.5835, 0.9228, 0.6495], ["Al", 0.2533, 0.4048, 0.772], ["O", 0.1963, 0.5104, 0.7915], ["N", 0.4192, 0.7339, 0.672], ["N", 0.6657, 0.8252, 0.9636], ["La", 0.1438, 0.0104, 0.9318], ["O", 0.6015, 0.2926, 0.8144], ["La", 0.9268, 0.3046, 0.6984], ["N", 0.9208, 0.8364, 0.8503], ["O", 0.8671, 0.0425, 0.8216], ["O", 0.4849, 0.5026, 0.9674], ["La", 0.6423, 0.9914, 0.8978], ["Al", 0.8176, 0.3265, 0.6251], ["La", 0.8656, 0.9147, 0.698], ["O", 0.191, 0.3588, 0.9651], ["O", 0.993, 0.4995, 0.9639], ["Al", 0.0576, 0.4832, 0.766], ["O", 0.8229, 0.1411, 0.9634], ["N", 0.3477, 0.1631, 0.9613], ["La", 0.3422, 0.2051, 0.8103], ["N", 0.8453, 0.9747, 0.9101], ["O", 0.2267, 0.5091, 0.9175], ["N", 0.8898, 0.3488, 0.7849], ["O", 0.8135, 0.4408, 0.7145], ["O", 0.2813, 0.0677, 0.8536], ["Al", 0.1529, 0.9047, 0.6802], ["La", 0.1149, 0.9061, 0.7585], ["Al", 0.8348, 0.4966, 0.9517], ["O", 0.7206, 0.7329, 0.6608], ["O", 0.9948, 0.8702, 0.6586], ["N", 0.485, 0.4397, 0.8427], ["Al", 0.8362, 0.8608, 0.8192]]}, "definitions": "The barrier for holes is the channel's valence edge less the insulator's, and that for electrons is the insulator's conduction edge less the channel's. By our own rule, the glass's valence edge passes over one filled level for every 20 anions, which in oxides usually puts it 0.2 to 0.7 eV under the highest, and with nitrogen can put it further. Its conduction edge passes over up to as many empty levels that are spread over fewer than ten atoms.", "run_times": ["r²SCAN and HSE06 on the channel's crystal (8 atoms): 8 s on 16 vCPUs (Intel Xeon).", "melt, quench and vibrations of the glass with PET-MAD, 6 runs (104 atoms): 1,958 to 2,063 s each on 4 vCPUs (AMD EPYC).", "r²SCAN relaxation of the glass in the DFT code, 6 runs (104 atoms): 198 to 858 s each on 16 vCPUs (AMD EPYC, Intel Xeon).", "levels of the glass in the DFT code, once with HSE06 and twice with dielectric-dependent PBE0, 6 runs (104 atoms): 335 to 653 s each on 16 vCPUs (AMD EPYC, Intel Xeon).", "melt and quench of the insulator on the channel with PET-MAD, 10 runs (282 atoms): 725 to 1,823 s each on 16 vCPUs (AMD EPYC, Intel Xeon).", "r²SCAN relaxation of the stack in the DFT code, 10 runs (378 atoms): 339 to 571 s each on 16 vCPUs (AMD EPYC, Intel Xeon)."]}